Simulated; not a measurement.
{"formula": "NiCr2O4", "space_group": "Fd-3m", "property": "relaxed structure and ground state", "method": {"name": "optB86b-vdW", "program": "VASP 6.6.1", "in_general": "The crystal is relaxed with density functional theory in VASP, a plane-wave PAW code, using optB86b-vdW, a nonlocal van der Waals functional, with spin. DFT starts from a learned potential's guess (PET-MAD or PET-OMat) where that lies near the starting structure, and from the starting structure too where the guess goes far. A few collinear magnetic orders are tried wherever a moment survives, and the relaxation keeps the starting symmetry unless such an order lowers it. All this is at 0 K, for perfectly ordered crystals, without zero-point energy, spin–orbit coupling or a Hubbard U. VASP gives the energies, forces and stresses, and our own optimiser moves the atoms and the cell, with the stress corrected for the finite cutoff.", "caveats": ["This functional's exchange is a GGA's, which makes a magnetic insulator's gap far too narrow, or closes it. In our test rev-vdW-DF2 gave NiCl₂ 1.0 eV, where HSE06 gave 4.2.", "The ground state's runs didn't search the filling of the open d or f shell, so a state of lower energy, perhaps with a gap, may have been missed."]}, "notes": ["This functional's exchange is a GGA's, which makes a magnetic insulator's gap far too narrow, or closes it. In our test rev-vdW-DF2 gave NiCl₂ 1.0 eV, where HSE06 gave 4.2."], "structure": {"origin_choice": 2, "cell": {"a": 8.256}, "sites": [["Ni", "8a", 0.125, 0.125, 0.125], ["Cr", "16d", 0.5, 0.5, 0.5], ["O", "32e", 0.2612, 0.2612, 0.2612]], "relaxed_in": "optB86b-vdW", "starting_structure": "a measured one from the Crystallography Open Database", "before_relaxation": {"space_group": "Fd-3m", "origin_choice": 2, "cell": {"a": 8.309}, "sites": [["Ni", "8a", 0.125, 0.125, 0.125], ["Cr", "16d", 0.5, 0.5, 0.5], ["O", "32e", 0.2615, 0.2615, 0.2615]]}}, "values": {"volume_Å3_per_atom": 10.05, "density_g_per_cm3": 5.35, "formation_energy_eV_per_atom": -1.74, "band_gap_eV": 0.0, "magnetic_order": "ferrimagnetic", "net_spin_moment_μB_per_formula_unit": 1.0, "largest_atomic_spin_moment_μB": 2.23}, "measured": ["Measured at 302 K: a = 8.309 Å (Ueno et al., Acta Crystallographica C, 1999; COD 2009226). The relaxed volume is 1.9% smaller. In the measured cell, the relaxed fractional coordinates put every atom within 0.01 Å of its measured place."], "notes_on_the_results": {"notes": ["Relaxed NiCr₂O₄: space group Fd-3m, 14 atoms in the primitive cell, 10.05 Å³ per atom, 5.35 g/cm³", "Neighbours: Ni has 4 O at 1.95 Å [NiO₄ tetrahedron]. Cr has 6 O at 1.98 Å [CrO₆ octahedron, angles 85 to 95°]. O has 1 Ni at 1.95 Å and 3 Cr at 1.98 Å. The shortest Cr–Cr distance is 2.92 Å, Ni–Cr 3.42 Å and Ni–Ni 3.58 Å.", "Formation energy: −1.740 eV per atom, from ferromagnetic fcc Ni (space group Fm-3m), antiferromagnetic bcc Cr (space group Im-3m) and O₂ molecules.", "Magnetism: undecided, since the lowest states are too close to rank with confidence. One has a net moment of 4.0 μB per formula unit, and the results here are for another, which is ferrimagnetic, with a net moment of 1.00 μB per formula unit (μ₀M = 0.166 T). Spins are opposed in half of the Cr–Cr pairs at 2.92 Å and in 3/4 of the Cr–Ni pairs at 3.42 Å. The moments within atomic spheres, whose radii are about 0.4 of each atom's shortest bond and so grow with it, are Ni −1.26; Cr 2.18 and −2.23; O −0.07 μB.", "This is the lowest state found from 11 collinear starts. On the structure relaxed from parallel spins, rougher runs with fewer k-points give the states these energies in meV per Ni or Cr atom, by the share of pairs that are opposed: Cr opposed to Ni (none of Cr–Cr at 2.93 Å, all of Cr–Ni at 3.43 Å and none of Ni–Ni at 3.58 Å), 0; this order (half of Cr–Cr at 2.93 Å, 3/4 of Cr–Ni at 3.43 Å and none of Ni–Ni at 3.58 Å), +9.7; 2/3 of Cr–Cr at 2.93 Å, half of Cr–Ni at 3.43 Å and half of Ni–Ni at 3.58 Å, +52. With each relaxed and with the full k-points, this state lies 0.4 meV per Ni or Cr atom below the state that parallel spins led to. The order that is lowest in the list ends 0.4 meV per Ni or Cr atom above this one. Some spins of a parallel start turned over by themselves, so there is no relaxed parallel state to compare with. The list leaves out further states, from +55 up.", "This order strains the crystal by up to 1.7% and shifts atoms by up to 0.02 Å, which is averaged out in the structure above. Before that averaging, Ni has 4 O (1 at 1.93 and 3 at 1.95 Å).", "Band gap (optB86b-vdW): none, so it is a metal. The density of states at the Fermi level, averaged over about 0.1 eV, is 0.54 per eV per atom. Its spin polarisation is 100%, in favour of the majority spin. It is a half-metal: the minority spin has a gap of 1.32 eV, with the Fermi level 0.33 eV above the gap's lower edge."]}, "run_times": {"this_calculation": ["VASP, optB86b-vdW single point, 14 runs (14 atoms): from 50 s (5×5×5 k-mesh, light settings) to 4.4 min (7×7×7 k-mesh, spin-polarised) on 16 vCPUs, summing to 28 min.", "VASP, optB86b-vdW single point, 2 runs (28 atoms, 64 k-points, spin-polarised, light settings): 7.1 to 7.2 min each on 32 vCPUs.", "The learned potential PET-OMat, finite-difference Hessian to precondition DFT's relaxation, 2 runs (14 atoms): 8 s each on 4 vCPUs (Intel Xeon).", "VASP, optB86b-vdW relaxation, 2 runs (14 atoms, 5×5×5 k-mesh, spin-polarised, 5 steps): 5.6 to 12 min each on 16 vCPUs (AMD EPYC).", "VASP, optB86b-vdW single point with band energies (14 atoms, 7×7×7 k-mesh, bands at 136 k-points, spin-polarised): 14 min on 16 vCPUs (Intel Xeon).", "Together these used 23 vCPU-hours."]}}